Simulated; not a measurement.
{"material": "amorphous SiO₂/largely crystalline HfO₂ with an oxide layer of 50% Mg and 50% Sr", "family": "dipole layers between amorphous silica and largely crystalline hafnia", "design": {"dopant": "Mg", "codopant": "Sr", "share": 50}, "added_cations_1e14_per_cm2": {"Mg": 3.63, "Sr": 3.63}, "method": "Learned potentials made this structure. NEP89 quenched the two films, and PET-MAD relaxed them, and then, with every mass set to 25 u, melted the middle of the stack at 5000 K, held it at 3200 K for 4.5 ps, cooled it to 1400 K in 9 ps and then to 100 K, and relaxed it. r²SCAN at 500 eV (PAW, Γ point, dipole correction) then relaxed it for up to 12 steps, towards 0.12 eV/Å. Atoms tagged 0 stayed where the potentials put them, and those tagged 2 moved as one body. The undoped stacks' and crystalline oxides' values were calculated beforehand in the DFT code, with the same PAW files. A threshold shift is the vacuum step of a blank, which is the same stack with a layer of HfO₂, less this stack's.", "check_against_measurements": "This method missed its check: for six elements, differences between mean shifts were 0.32 V off, where 0.25 was allowed and predicting no change gives 0.44. That supports a large change's direction, and not its size. The other quantities are unchecked. Measured with Sr alone, in other stacks: the most negative of five caps of unknown dose (Kirsch et al., Applied Physics Letters, 2008), whose shifts were 0.25 to 0.6 V in size (Sivasubramani et al., VLSI Symposium 2007).", "limits": "There is no silicon channel, gate metal or fixed charge, and the layer was put at the interface by hand. The potentials have no explicit long-range electrostatics. PET-MAD's energies favour large dipoles more than r²SCAN's do, so it probably exaggerates differences between layers. The slab's free faces can set its gap. The melt's height is fixed by an assumed volume for each oxide, which the added thickness mostly repeats.", "note": "This is one small glass. Its step scatters from glass to glass by 0.6 to 1.2 V, depending on the layer, so only the mean of many is a prediction. A state's shares are as the DFT code divides it among the atoms, and another division would give other shares.", "zero_of_the_shifts": "The blank only adds HfO₂ to HfO₂, which should shift nothing, yet its vacuum step lies 0.26 ± 0.05 V from that of the stack with no layer, for an unknown cause. So the zero of these shifts is unsure by about that much, and those from the blank were mostly more negative than the measured ones.", "threshold_shift_of_all_cells_V": {"mean": -0.717, "standard_error": 0.08, "cells": 128, "mean_from_the_stack_with_no_layer": -0.452}, "r2SCAN": {"vacuum_step_hafnia_less_silica_eV": -1.008, "slab_gap_eV": 4.207, "highest_filled_state_shares": {"Si": 0.02, "O": 0.93, "Hf": 0.01, "Sr": 0.01, "Mg": 0.02}, "lowest_empty_state_shares": {"Si": 0.01, "O": 0.41, "Hf": 0.58, "Sr": 0.01, "Mg": 0.0}, "threshold_shift_V": -1.084, "largest_force_left_eV_per_angstrom": 0.112, "dopants": {"Mg": {"effective_coordination_number": 3.66, "oxygen_bond_angstrom": 1.998, "share_of_its_oxygens_on_Si": 0.8, "share_of_its_oxygens_on_Hf": 0.4}, "Sr": {"effective_coordination_number": 4.48, "oxygen_bond_angstrom": 2.49, "share_of_its_oxygens_on_Si": 0.88, "share_of_its_oxygens_on_Hf": 0.31}}, "Si_O_Si_bridges": 39, "oxygens_on_one_Si": 18, "O_O_bonds": 0}, "structure_from_the_learned_potentials": {"cell_angstrom": [10.5, 10.5, 29.0], "elements": "Si O Si Si Si O O O O Si O O Si O O O O O Si O O Si O O Si Si O Si O Si O O O O Si O O Si O Si O O O Si Si O Si Si Si O Si O O O Si O O O O O O O O Si O O O O O Si O O O Hf Hf Hf Hf Hf Hf O Hf O Hf O O O O O Hf Hf O O O O Hf O O O Hf O O O O O Hf O O O O Hf Hf Hf Hf O O O O O O O O Hf O Hf O O O Hf O O O O Hf O O O O Hf O Hf O O Hf O O O Sr Sr O O Sr O Mg O Mg Mg O Sr Mg O", "tags": "1111011000111011111000110010011000100100011110010011110001100100001101111212212111112121222112222111121212112122121122111121122111221122222212221111111111111111", "positions_angstrom": [[9.017, 9.537, 10.755], [8.792, 0.578, 10.128], [7.222, 4.948, 16.713], [2.184, 7.121, 9.663], [8.864, 7.868, 6.544], [10.225, 10.133, 14.65], [1.218, 5.855, 10.083], [5.533, 2.681, 6.881], [7.373, 4.471, 6.241], [2.384, 2.802, 9.097], [2.505, 8.157, 10.904], [9.436, 4.313, 10.484], [4.748, 5.794, 11.817], [10.433, 10.126, 8.772], [4.535, 9.643, 10.133], [9.894, 7.574, 13.902], [9.694, 8.127, 10.158], [3.15, 1.592, 9.869], [8.228, 7.58, 9.616], [9.747, 3.645, 5.592], [7.304, 3.575, 8.685], [9.928, 2.061, 5.972], [6.784, 4.198, 15.345], [9.543, 9.752, 12.25], [4.35, 5.27, 9.001], [6.373, 3.944, 7.392], [1.935, 4.967, 14.438], [0.784, 9.171, 7.76], [3.167, 4.187, 8.882], [2.385, 4.364, 13.014], [0.96, 4.209, 12.191], [6.188, 0.344, 5.862], [8.029, 0.079, 7.708], [1.421, 7.861, 8.446], [0.56, 4.462, 10.658], [2.064, 2.247, 7.633], [4.922, 0.519, 8.215], [6.817, 2.455, 15.286], [10.311, 8.581, 6.623], [8.949, 4.845, 6.374], [3.718, 6.763, 9.081], [3.394, 3.112, 13.162], [4.641, 7.408, 15.856], [8.466, 4.648, 9.24], [4.582, 0.757, 9.814], [1.906, 10.106, 7.077], [2.13, 1.106, 6.5], [9.319, 9.082, 13.831], [5.07, 1.144, 6.715], [5.334, 5.141, 7.733], [4.014, 8.706, 11.358], [4.996, 7.407, 11.656], [5.493, 1.555, 10.887], [7.784, 6.044, 9.803], [7.746, 10.481, 6.102], [3.649, 1.097, 5.917], [9.071, 6.394, 5.869], [5.122, 5.014, 10.407], [5.682, 5.101, 12.912], [9.815, 1.931, 7.601], [0.899, 1.515, 5.502], [2.645, 7.737, 13.877], [9.45, 4.824, 7.931], [9.256, 0.728, 8.54], [8.181, 7.773, 8.029], [7.981, 8.925, 5.662], [3.18, 5.494, 12.087], [8.264, 6.134, 16.462], [8.751, 1.072, 5.385], [3.224, 8.144, 15.345], [7.504, 8.784, 10.54], [1.028, 3.151, 9.842], [1.671, 0.969, 19.807], [6.951, 9.091, 23.186], [5.068, 7.486, 18.095], [8.701, 6.507, 22.087], [5.199, 1.255, 22.084], [3.43, 4.787, 19.498], [5.199, 6.504, 22.088], [1.95, 7.426, 16.196], [6.899, 4.848, 19.579], [5.114, 0.938, 19.978], [8.72, 2.187, 18.337], [5.275, 3.63, 19.637], [1.698, 10.386, 23.555], [8.676, 3.668, 19.841], [10.454, 5.098, 21.608], [1.732, 6.196, 19.976], [10.45, 9.094, 23.187], [1.699, 6.505, 22.092], [10.446, 10.348, 21.603], [3.457, 3.388, 17.855], [3.384, 6.094, 18.015], [3.448, 10.343, 21.6], [10.45, 3.841, 23.189], [6.951, 2.368, 21.797], [1.697, 2.692, 23.612], [5.264, 6.241, 19.921], [8.856, 7.47, 18.124], [3.557, 0.868, 17.938], [0.015, 6.141, 18.059], [8.701, 7.942, 23.614], [10.272, 0.852, 17.854], [5.199, 10.384, 23.557], [6.961, 9.948, 19.494], [10.451, 7.624, 21.797], [7.72, 9.062, 14.006], [5.21, 8.932, 19.649], [8.698, 10.384, 23.561], [3.426, 10.027, 19.5], [8.701, 1.256, 22.086], [3.45, 9.091, 23.185], [10.448, 10.055, 19.45], [1.7, 7.945, 23.615], [8.258, 1.989, 15.948], [6.94, 1.006, 18.188], [6.952, 10.341, 21.601], [3.449, 7.617, 21.799], [1.656, 8.932, 19.738], [6.972, 8.347, 17.902], [5.414, 2.095, 16.162], [5.156, 2.1, 18.292], [10.449, 2.376, 21.794], [1.666, 2.224, 18.109], [10.414, 3.345, 17.952], [6.951, 7.618, 21.798], [8.697, 5.134, 23.558], [1.679, 7.452, 18.24], [8.775, 0.954, 19.974], [8.723, 8.926, 19.669], [5.2, 2.692, 23.611], [3.446, 5.091, 21.605], [10.476, 4.75, 19.491], [8.507, 6.248, 19.747], [6.947, 5.092, 21.603], [3.449, 2.368, 21.797], [5.198, 5.133, 23.561], [3.448, 3.84, 23.188], [8.701, 2.692, 23.614], [1.697, 1.257, 22.083], [1.718, 3.687, 19.672], [5.2, 7.943, 23.611], [6.95, 3.84, 23.186], [1.7, 5.135, 23.568], [6.489, 2.089, 13.751], [6.021, 5.634, 17.576], [3.863, 4.854, 15.843], [6.39, 10.464, 12.54], [7.395, 3.73, 17.787], [3.258, 9.758, 15.34], [1.839, 9.933, 13.27], [4.084, 9.722, 12.578], [5.248, 3.006, 12.434], [3.411, 8.647, 17.991], [3.478, 1.007, 15.946], [10.259, 1.103, 15.85], [1.662, 1.779, 16.133], [7.084, 6.782, 14.182], [1.062, 6.725, 14.506], [10.45, 8.656, 17.858]]}, "structure_after_r2SCAN": {"cell_angstrom": [10.5, 10.5, 29.0], "elements": "Si O Si Si Si O O O O Si O O Si O O O O O Si O O Si O O Si Si O Si O Si O O O O Si O O Si O Si O O O Si Si O Si Si Si O Si O O O Si O O O O O O O O Si O O O O O Si O O O Hf Hf Hf Hf Hf Hf O Hf O Hf O O O O O Hf Hf O O O O Hf O O O Hf O O O O O Hf O O O O Hf Hf Hf Hf O O O O O O O O Hf O Hf O O O Hf O O O O Hf O O O O Hf O Hf O O Hf O O O Sr Sr O O Sr O Mg O Mg Mg O Sr Mg O", "tags": "1111011000111011111000110010011000100100011110010011110001100100001101111212212111112121222112222111121212112122121122111121122111221122222212221111111111111111", "positions_angstrom": [[8.729, 9.59, 10.804], [8.755, 0.603, 10.119], [6.592, 4.901, 16.917], [2.166, 7.085, 9.638], [8.864, 7.868, 6.544], [9.824, 10.039, 14.746], [1.186, 5.824, 10.022], [5.533, 2.681, 6.881], [7.373, 4.471, 6.241], [2.384, 2.802, 9.097], [2.401, 8.075, 10.916], [9.406, 4.301, 10.473], [4.706, 5.78, 11.838], [10.433, 10.126, 8.772], [4.392, 9.624, 10.168], [9.585, 7.491, 13.833], [9.542, 8.224, 10.273], [3.164, 1.613, 9.868], [8.146, 7.613, 9.611], [9.747, 3.645, 5.592], [7.304, 3.575, 8.685], [9.928, 2.061, 5.972], [6.195, 4.117, 15.548], [8.99, 9.782, 12.37], [4.35, 5.27, 9.001], [6.373, 3.944, 7.392], [1.714, 4.988, 14.437], [0.784, 9.171, 7.76], [3.167, 4.187, 8.882], [2.272, 4.4, 13.044], [0.881, 4.247, 12.17], [6.188, 0.344, 5.862], [8.029, 0.079, 7.708], [1.421, 7.861, 8.446], [0.528, 4.452, 10.625], [2.064, 2.247, 7.633], [4.922, 0.519, 8.215], [6.232, 2.376, 15.542], [10.311, 8.581, 6.623], [8.949, 4.845, 6.374], [3.718, 6.763, 9.081], [3.223, 3.119, 13.22], [4.011, 7.384, 16.202], [8.451, 4.66, 9.23], [4.562, 0.723, 9.836], [1.906, 10.106, 7.077], [2.13, 1.106, 6.5], [8.942, 8.992, 13.906], [5.07, 1.144, 6.715], [5.334, 5.141, 7.733], [3.864, 8.679, 11.385], [4.887, 7.408, 11.708], [5.452, 1.451, 10.98], [7.768, 6.054, 9.794], [7.746, 10.481, 6.102], [3.649, 1.097, 5.917], [9.071, 6.394, 5.869], [5.093, 5.036, 10.414], [5.664, 5.024, 12.871], [9.815, 1.931, 7.601], [0.899, 1.515, 5.502], [2.258, 7.751, 14.065], [9.45, 4.824, 7.931], [9.256, 0.728, 8.54], [8.181, 7.773, 8.029], [7.981, 8.925, 5.662], [3.14, 5.496, 12.148], [7.645, 6.074, 16.648], [8.751, 1.072, 5.385], [2.673, 8.135, 15.596], [7.286, 8.805, 10.409], [1.021, 3.129, 9.846], [1.0, 0.856, 20.033], [6.276, 8.949, 23.404], [4.408, 7.413, 18.32], [8.026, 6.365, 22.305], [4.523, 1.114, 22.302], [2.763, 4.694, 19.714], [4.524, 6.363, 22.306], [1.335, 7.406, 16.344], [6.241, 4.736, 19.796], [4.443, 0.825, 20.202], [8.07, 2.081, 18.528], [4.63, 3.519, 19.846], [1.022, 10.244, 23.773], [8.005, 3.532, 20.063], [9.779, 4.957, 21.825], [1.068, 6.084, 20.18], [9.775, 8.952, 23.404], [1.024, 6.364, 22.309], [9.771, 10.206, 21.82], [2.808, 3.298, 18.08], [2.713, 6.004, 18.225], [2.772, 10.201, 21.818], [9.775, 3.7, 23.406], [6.276, 2.226, 22.014], [1.022, 2.55, 23.83], [4.582, 6.117, 20.137], [8.2, 7.386, 18.363], [2.894, 0.778, 18.162], [-0.646, 6.05, 18.273], [8.026, 7.801, 23.832], [9.643, 0.757, 18.06], [4.524, 10.242, 23.775], [6.302, 9.836, 19.711], [9.776, 7.482, 22.014], [7.371, 8.811, 14.184], [4.536, 8.836, 19.879], [8.022, 10.243, 23.779], [2.749, 9.924, 19.722], [8.026, 1.114, 22.304], [2.775, 8.95, 23.403], [9.782, 9.948, 19.665], [1.024, 7.804, 23.833], [7.654, 1.892, 16.225], [6.271, 0.913, 18.412], [6.276, 10.2, 21.819], [2.774, 7.476, 22.017], [0.976, 8.81, 19.944], [6.318, 8.274, 18.159], [4.805, 2.055, 16.379], [4.494, 1.989, 18.533], [9.774, 2.234, 22.011], [1.001, 2.136, 18.344], [9.756, 3.26, 18.168], [6.275, 7.476, 22.015], [8.021, 4.992, 23.776], [1.015, 7.36, 18.425], [8.111, 0.824, 20.171], [8.074, 8.8, 19.911], [4.524, 2.55, 23.828], [2.771, 4.949, 21.823], [9.796, 4.648, 19.703], [7.854, 6.118, 19.962], [6.272, 4.95, 21.82], [2.774, 2.227, 22.015], [4.522, 4.991, 23.778], [2.773, 3.698, 23.406], [8.026, 2.551, 23.832], [1.022, 1.116, 22.301], [1.05, 3.582, 19.887], [4.525, 7.801, 23.829], [6.275, 3.698, 23.404], [1.024, 4.993, 23.785], [6.047, 1.978, 13.996], [5.387, 5.562, 17.787], [3.349, 4.812, 16.134], [6.084, 10.349, 12.842], [6.804, 3.69, 17.984], [2.726, 9.754, 15.534], [1.556, 9.887, 13.36], [3.796, 9.663, 12.628], [5.076, 2.945, 12.539], [2.735, 8.569, 18.217], [2.854, 0.992, 16.186], [9.703, 0.939, 16.054], [1.036, 1.741, 16.351], [7.247, 6.405, 14.154], [0.727, 6.678, 14.548], [9.774, 8.573, 18.048]]}, "run_times": ["melt and quench of 2 cells with the learned potential PET-MAD, 64 runs (160 atoms): 1,977 to 6,755 s each on 4 vCPUs (AMD EPYC, Intel Xeon).", "r²SCAN relaxation, 128 runs (160 atoms): 87 to 1,146 s each on 16 vCPUs (AMD EPYC, Intel Xeon).", "HSE06 single point, 4 runs (160 atoms): 406 to 487 s each on 16 vCPUs (AMD EPYC)."]}